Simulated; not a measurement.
{"material": "amorphous SiO₂/largely crystalline HfO₂ with an oxide layer of 75% Dy and 25% Tl", "family": "dipole layers between amorphous silica and largely crystalline hafnia", "design": {"dopant": "Tl", "codopant": "Dy", "share": 75}, "added_cations_1e14_per_cm2": {"Dy": 5.44, "Tl": 1.81}, "method": "Learned potentials made this structure. NEP89 quenched the two films, and PET-MAD relaxed them, and then, with every mass set to 25 u, melted the middle of the stack at 5000 K, held it at 3200 K for 4.5 ps, cooled it to 1400 K in 9 ps and then to 100 K, and relaxed it. r²SCAN in our DFT code at 500 eV (PAW, Γ point, dipole correction) then relaxed it for up to 12 steps, towards 0.12 eV/Å. Atoms tagged 0 stayed where the potentials put them, and those tagged 2 moved as one body. The undoped stacks' and crystalline oxides' values were calculated beforehand in our DFT code, with the same PAW files. A threshold shift is the vacuum step of a blank, which is the same stack with a layer of HfO₂, less this stack's. The learned potential is poor for open 4f shells, so it melted Y in place of Dy, and only the DFT relaxation tells the two apart. There Dy is trivalent, with its 4f electrons held in the core, so their levels are left out of the gap.", "check_against_measurements": "This method missed its check: for six elements, differences between mean shifts were 0.32 V off, where 0.25 was allowed and predicting no change gives 0.44. That supports a large change's direction, and not its size. The other quantities are unchecked. Measured with Dy alone, in other stacks: about −0.25 V from a 1 nm cap, of which an unknown share reached the interface (Van Elshocht et al., Journal of Vacuum Science and Technology B 27, 209, 2009). No measured shift was compared for Tl.", "limits": "There is no silicon channel, gate metal or fixed charge, and the layer was put at the interface by hand. The potentials have no explicit long-range electrostatics. PET-MAD's energies favour large dipoles more than r²SCAN's do, so it probably exaggerates differences between layers. The slab's free faces can set its gap. The melt's height is fixed by an assumed volume for each oxide, which the added thickness mostly repeats.", "note": "This is one small glass. Its step scatters from glass to glass by 0.6 to 1.2 V, depending on the layer, so only the mean of many is a prediction. A state's shares are as our DFT code divides it among the atoms, and another division would give other shares.", "caution": "Some of these results are doubtful; see the notes after them.", "zero_of_the_shifts": "The blank only adds HfO₂ to HfO₂, which should shift nothing, yet its vacuum step lies 0.26 ± 0.05 V from that of the stack with no layer, for an unknown cause. So the zero of these shifts is unsure by about that much, and those from the blank were mostly more negative than the measured ones.", "threshold_shift_of_all_cells_V": {"mean": -0.504, "standard_error": 0.078, "cells": 124, "mean_from_the_stack_with_no_layer": -0.222}, "r2SCAN": {"vacuum_step_hafnia_less_silica_eV": -1.327, "slab_gap_eV": 4.276, "highest_filled_state_shares": {"O": 0.94, "Si": 0.0, "Hf": 0.04, "Tl": 0.01, "Dy": 0.0}, "lowest_empty_state_shares": {"O": 0.39, "Si": 0.0, "Hf": 0.54, "Tl": 0.05, "Dy": 0.02}, "threshold_shift_V": -0.312, "largest_force_left_eV_per_angstrom": 0.075, "dopants": {"Dy": {"effective_coordination_number": 4.89, "oxygen_bond_angstrom": 2.252, "share_of_its_oxygens_on_Si": 0.38, "share_of_its_oxygens_on_Hf": 0.67}, "Tl": {"effective_coordination_number": 5.87, "oxygen_bond_angstrom": 2.905, "share_of_its_oxygens_on_Si": 0.25, "share_of_its_oxygens_on_Hf": 0.75}}, "Si_O_Si_bridges": 43, "oxygens_on_one_Si": 10, "O_O_bonds": 0}, "HSE06_on_that_structure": {"vacuum_step_hafnia_less_silica_eV": -1.434, "slab_gap_eV": 5.233}, "structure_from_the_learned_potentials": {"cell_angstrom": [10.5, 10.5, 29.0], "elements": "O O Si O Si O Si O O O O Si O Si O O Si O O O O O O Si O O O O Si O O O Si Si Si O O Si O O Si O Si O O Si Si O O Si O Si Si O Si Si O O O O O O O O O O O Si O O Si Si O O Hf Hf O O O Hf Hf O O O O Hf Hf O Hf O Hf Hf O O O O O O O Hf Hf O O O O O O O O O Hf Hf O O O Hf Hf O O Hf O Hf O O O O Hf O Hf Hf O Hf Hf O O O O O Hf O Hf O O O Tl Tl Dy O Dy O O O Dy O Dy O O O O O Dy Dy", "tags": "000011001110110101010000001100001000010110110011101011110100011001001010111221221112122122212111212211112111122112121222212221112221122212121221111111111111111111", "positions_angstrom": [[2.664, 7.051, 7.37], [5.564, 3.476, 7.841], [6.219, 0.589, 6.871], [2.446, 10.055, 8.781], [4.118, 2.898, 11.612], [3.902, 1.274, 11.485], [6.163, 3.412, 6.34], [1.375, 8.033, 5.337], [0.2, 8.683, 14.618], [6.652, 6.984, 9.992], [9.917, 8.079, 11.571], [8.824, 4.387, 7.158], [4.888, 6.711, 12.01], [5.143, 0.143, 11.396], [7.292, 1.156, 7.983], [0.821, 5.651, 11.168], [5.41, 6.345, 5.847], [4.007, 7.167, 9.657], [6.736, 7.254, 5.538], [0.276, 10.099, 10.142], [0.376, 8.959, 7.588], [8.032, 5.595, 7.838], [9.531, 3.603, 8.399], [0.558, 3.048, 8.421], [3.46, 4.846, 8.419], [6.916, 9.828, 6.136], [8.515, 1.947, 10.456], [6.161, 0.911, 10.43], [0.179, 8.973, 5.99], [4.008, 6.889, 5.153], [3.392, 2.081, 8.441], [5.607, 4.732, 5.523], [1.139, 4.036, 11.312], [7.649, 8.38, 6.328], [3.836, 6.4, 8.296], [9.908, 4.815, 6.018], [5.872, 1.86, 5.874], [9.548, 9.665, 11.148], [5.21, 6.528, 7.446], [1.218, 7.754, 9.693], [6.138, 3.945, 13.94], [7.77, 8.082, 7.939], [5.227, 7.496, 10.674], [9.281, 6.566, 9.685], [9.162, 8.438, 5.691], [3.307, 0.58, 7.819], [7.87, 6.806, 8.911], [9.428, 10.444, 12.556], [0.229, 3.454, 12.485], [0.934, 4.253, 5.912], [2.658, 3.633, 11.91], [4.21, 3.451, 8.705], [7.622, 0.884, 9.664], [5.463, 0.004, 12.994], [1.078, 9.239, 9.02], [4.518, 10.142, 14.258], [0.987, 2.714, 5.291], [4.691, 3.506, 10.257], [1.383, 4.032, 7.442], [1.86, 5.415, 5.279], [4.829, 0.07, 7.567], [1.101, 3.206, 9.926], [8.245, 9.89, 10.145], [2.594, 0.757, 6.364], [7.766, 3.491, 6.359], [2.466, 2.612, 16.3], [0.278, 0.039, 5.483], [2.464, 6.873, 5.75], [5.031, 9.127, 10.858], [0.528, 1.597, 7.672], [0.075, 6.984, 10.534], [1.073, 1.298, 6.142], [0.405, 10.307, 16.655], [5.267, 5.56, 17.344], [9.454, 6.476, 18.419], [2.492, 8.685, 23.426], [1.022, 8.688, 22.033], [7.941, 1.131, 14.482], [8.993, 8.696, 21.826], [2.494, 1.684, 23.426], [6.93, 1.237, 16.149], [0.216, 10.336, 20.128], [0.687, 5.111, 17.988], [1.346, 10.437, 23.847], [6.197, 3.12, 15.384], [2.493, 5.182, 23.424], [10.41, 3.435, 22.311], [0.13, 6.534, 20.117], [7.747, 5.187, 23.41], [3.791, 6.934, 23.796], [5.156, 6.936, 22.321], [4.186, 1.728, 19.644], [3.79, 10.435, 23.801], [4.935, 1.67, 17.758], [4.284, 8.53, 14.37], [8.344, 10.3, 16.596], [8.993, 1.686, 21.828], [5.272, 3.396, 20.141], [1.025, 5.184, 22.028], [5.154, 10.436, 22.323], [1.485, 4.944, 19.821], [7.309, 4.867, 18.9], [7.815, 0.188, 19.345], [3.026, 9.419, 16.789], [3.739, 8.69, 21.84], [5.537, 7.101, 20.199], [5.728, 8.866, 18.037], [2.583, 0.83, 18.672], [5.14, 0.012, 20.229], [6.268, 8.687, 22.027], [5.157, 3.435, 22.32], [7.013, 4.56, 16.886], [10.412, 3.421, 20.2], [6.271, 1.684, 22.034], [8.55, 5.754, 16.663], [10.412, 6.936, 22.309], [9.483, 9.96, 18.301], [9.044, 6.939, 23.779], [6.6, 10.434, 23.845], [7.746, 8.687, 23.412], [8.996, 5.188, 21.826], [1.302, 8.501, 16.222], [1.346, 3.436, 23.847], [9.042, 10.439, 23.789], [3.742, 1.683, 21.84], [0.022, 7.969, 17.651], [3.404, 0.912, 16.708], [9.895, 1.558, 18.428], [7.748, 1.685, 23.416], [10.408, 10.439, 22.313], [3.791, 3.431, 23.796], [5.267, 5.336, 19.4], [0.944, 1.653, 19.626], [6.271, 5.187, 22.026], [6.601, 3.439, 23.842], [1.349, 6.933, 23.842], [3.234, 5.513, 18.972], [9.041, 3.437, 23.782], [9.703, 10.484, 14.895], [3.742, 5.182, 21.84], [6.627, 9.011, 19.683], [1.024, 1.687, 22.031], [6.602, 6.938, 23.84], [3.226, 0.64, 14.484], [2.498, 8.582, 19.687], [9.361, 6.141, 13.965], [1.937, 2.627, 14.107], [5.67, 5.409, 14.522], [2.581, 4.82, 16.757], [5.297, 0.036, 15.675], [8.355, 8.117, 18.943], [2.466, 3.078, 19.817], [8.225, 2.445, 19.542], [2.474, 4.708, 14.547], [4.649, 7.959, 16.547], [2.71, 6.925, 16.04], [0.083, 1.622, 14.4], [4.953, 3.297, 12.953], [7.595, 2.677, 17.444], [7.572, 3.882, 13.245], [3.82, 6.292, 13.76], [8.892, 2.199, 12.608]]}, "structure_after_r2SCAN": {"cell_angstrom": [10.5, 10.5, 29.0], "elements": "O O Si O Si O Si O O O O Si O Si O O Si O O O O O O Si O O O O Si O O O Si Si Si O O Si O O Si O Si O O Si Si O O Si O Si Si O Si Si O O O O O O O O O O O Si O O Si Si O O Hf Hf O O O Hf Hf O O O O Hf Hf O Hf O Hf Hf O O O O O O O Hf Hf O O O O O O O O O Hf Hf O O O Hf Hf O O Hf O Hf O O O O Hf O Hf Hf O Hf Hf O O O O O Hf O Hf O O O Tl Tl Dy O Dy O O O Dy O Dy O O O O O Dy Dy", "tags": "000011001110110101010000001100001000010110110011101011110100011001001010111221221112122122212111212211112111122112121222212221112221122212121221111111111111111111", "positions_angstrom": [[2.664, 7.051, 7.37], [5.564, 3.476, 7.841], [6.219, 0.589, 6.871], [2.446, 10.055, 8.781], [4.077, 2.848, 11.561], [3.855, 1.232, 11.386], [6.163, 3.412, 6.34], [1.375, 8.033, 5.337], [0.204, 8.664, 14.436], [6.671, 6.969, 9.982], [9.893, 8.094, 11.53], [8.824, 4.387, 7.158], [4.932, 6.697, 11.974], [5.127, 0.136, 11.306], [7.292, 1.156, 7.983], [0.839, 5.668, 11.153], [5.41, 6.345, 5.847], [4.0, 7.161, 9.656], [6.736, 7.254, 5.538], [0.26, 10.116, 10.117], [0.376, 8.959, 7.588], [8.032, 5.595, 7.838], [9.531, 3.603, 8.399], [0.558, 3.048, 8.421], [3.46, 4.846, 8.419], [6.916, 9.828, 6.136], [8.507, 1.945, 10.443], [6.141, 0.934, 10.37], [0.179, 8.973, 5.99], [4.008, 6.889, 5.153], [3.392, 2.081, 8.441], [5.607, 4.732, 5.523], [1.117, 4.046, 11.295], [7.649, 8.38, 6.328], [3.836, 6.4, 8.296], [9.908, 4.815, 6.018], [5.872, 1.86, 5.874], [9.527, 9.672, 11.108], [5.21, 6.528, 7.446], [1.232, 7.773, 9.698], [6.038, 3.9, 13.892], [7.77, 8.082, 7.939], [5.244, 7.489, 10.644], [9.304, 6.559, 9.658], [9.162, 8.438, 5.691], [3.307, 0.58, 7.819], [7.883, 6.802, 8.903], [9.396, 10.454, 12.508], [0.185, 3.481, 12.452], [0.934, 4.253, 5.912], [2.636, 3.611, 11.86], [4.21, 3.451, 8.705], [7.617, 0.891, 9.641], [5.466, -0.004, 12.894], [1.076, 9.25, 9.014], [4.496, 10.076, 14.117], [0.987, 2.714, 5.291], [4.693, 3.505, 10.253], [1.383, 4.032, 7.442], [1.86, 5.415, 5.279], [4.829, 0.07, 7.567], [1.09, 3.199, 9.922], [8.221, 9.893, 10.119], [2.594, 0.757, 6.364], [7.766, 3.491, 6.359], [2.509, 2.521, 16.17], [0.278, 0.039, 5.483], [2.464, 6.873, 5.75], [5.051, 9.121, 10.773], [0.528, 1.597, 7.672], [0.079, 6.998, 10.519], [1.073, 1.298, 6.142], [0.444, 10.225, 16.511], [5.231, 5.423, 17.214], [9.479, 6.389, 18.221], [2.54, 8.563, 23.23], [1.07, 8.566, 21.836], [7.919, 1.132, 14.389], [9.041, 8.574, 21.629], [2.542, 1.562, 23.229], [6.908, 1.148, 16.05], [0.255, 10.212, 19.924], [0.706, 5.019, 17.783], [1.395, 10.315, 23.65], [6.126, 3.059, 15.316], [2.542, 5.06, 23.227], [10.458, 3.313, 22.114], [0.15, 6.432, 19.925], [7.795, 5.065, 23.214], [3.84, 6.812, 23.599], [5.204, 6.814, 22.124], [4.22, 1.607, 19.462], [3.838, 10.313, 23.605], [4.974, 1.538, 17.587], [4.246, 8.47, 14.186], [8.346, 10.212, 16.441], [9.041, 1.564, 21.632], [5.299, 3.266, 19.958], [1.073, 5.062, 21.831], [5.202, 10.314, 22.126], [1.474, 4.829, 19.614], [7.292, 4.766, 18.766], [7.837, 0.079, 19.178], [3.043, 9.297, 16.62], [3.787, 8.568, 21.644], [5.559, 7.001, 20.005], [5.773, 8.756, 17.823], [2.622, 0.688, 18.517], [5.177, -0.108, 20.037], [6.317, 8.565, 21.83], [5.206, 3.313, 22.123], [7.013, 4.453, 16.796], [10.434, 3.295, 20.009], [6.319, 1.562, 21.837], [8.518, 5.668, 16.496], [10.46, 6.814, 22.112], [9.498, 9.844, 18.127], [9.092, 6.817, 23.582], [6.649, 10.312, 23.648], [7.794, 8.565, 23.215], [9.045, 5.066, 21.629], [1.301, 8.42, 16.018], [1.394, 3.314, 23.65], [9.09, 10.317, 23.592], [3.791, 1.561, 21.643], [0.027, 7.87, 17.444], [3.41, 0.796, 16.558], [9.911, 1.445, 18.252], [7.796, 1.563, 23.22], [10.456, 10.317, 22.117], [3.839, 3.309, 23.599], [5.244, 5.225, 19.257], [0.97, 1.537, 19.429], [6.319, 5.065, 21.829], [6.65, 3.317, 23.645], [1.397, 6.811, 23.645], [3.221, 5.454, 18.841], [9.089, 3.315, 23.585], [9.695, 10.449, 14.761], [3.791, 5.06, 21.643], [6.637, 8.89, 19.484], [1.073, 1.565, 21.834], [6.651, 6.816, 23.643], [3.194, 0.552, 14.347], [2.515, 8.447, 19.475], [9.021, 6.025, 13.764], [1.934, 2.548, 14.013], [5.513, 5.358, 14.42], [2.636, 4.736, 16.604], [5.286, -0.069, 15.53], [8.377, 8.015, 18.762], [2.493, 2.972, 19.58], [8.252, 2.302, 19.398], [2.422, 4.622, 14.426], [4.663, 7.854, 16.332], [2.713, 6.835, 15.837], [0.053, 1.612, 14.32], [4.897, 3.182, 12.921], [7.617, 2.571, 17.312], [7.491, 3.891, 13.209], [3.693, 6.247, 13.622], [8.861, 2.217, 12.586]]}, "notes_on_the_results": {"known_limit": "Where our DFT code holds a lanthanide's 4f shell in the core, it uses pslibrary's PAW files with an added f projector. That projector was set by agreement with VASP, so a repeat in VASP isn't wholly independent. "}, "run_times": ["melt and quench of 2 cells with the learned potential PET-MAD, 64 runs (162 atoms): 2,609 to 7,715 s each on 4 vCPUs (AMD EPYC, Intel Xeon).", "r²SCAN relaxation in our DFT code, 124 runs (162 atoms): 99 to 851 s each on 16 vCPUs (AMD EPYC, Intel Xeon).", "HSE06 single point in our DFT code, 4 runs (162 atoms): 441 to 795 s each on 16 vCPUs (AMD EPYC, Intel Xeon)."]}